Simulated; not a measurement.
{"film": "amorphous InGaZnO₄ of low density (4.75 g/cm³)", "defect": "one added F", "series": "Added F atoms in amorphous InGaZnO₄ of low density (4.75 g/cm³), from site to site", "method": "Plane-wave PAW DFT in our DFT code, at the one k-point (¼, ¼, ¼) and at the film's own fixed lattice. r²SCAN found the structures, with the middle of a smooth cutoff at 330 eV in the searches and then at 540 eV. HSE06, DD-PBE0 and HISS are single points at those structures, at 510 eV. DD-PBE0 has 1/ε∞ = 0.337 of exact exchange, by the film's calculated ε∞, and HISS is a double range-separated hybrid. An even number of electrons was relaxed without spin, and then tested for a lower magnetic state in r²SCAN, but not in the hybrids. \"HSE06, relaxed\" is no single point, but has each structure converged again in HSE06. At each charge DFT relaxed starting structures about the site. Where a first round of those gave a form of the wanted sort, with an even number of electrons, a learned potential proposed more. The lowest form of that sort was taken, which needn't be the lowest in the cell. Where hops were searched, it then settled, step by step, into any lower minimum that it reaches with its charge kept, either over less than 0.2 eV or, if that minimum is no hop away, by a way no higher than its lowest hop. The film wasn't annealed about it. Only the ion F⁻ was searched, between the film's atoms or in the place of an O that it pushes out. The first starts lay within about 3.5 Å of the chosen O, and were followed wherever they relaxed to. A formation energy has the Fermi level at the same method's conduction edge, counts F from ½F₂ at rest, and has Kumagai and Oba's correction for a charge's images. The edges are from a 2×2×2 mesh through Γ. Electrons that spread over more than a quarter of the atoms are the band's, and give no value. Atoms' charges and spins, lengths and harmonic wavenumbers are r²SCAN's, the last with all but the defect's own atoms held. A free energy adds the ideal gases, those atoms' modes and an O₂'s spin states, less the chosen O's three modes for each O of the film that those atoms include or replace, and no other change in the film's vibrations or edges. To see whether the glass itself had relaxed, each of r²SCAN's forms was undone and relaxed, which can miss a gain. A form one hop away wasn't, and may include one. It's the end of a hop that was recorded, and others may end lower. In, Ga and Zn count as bonded to O, F or N within 2.65, 2.35 and 2.5 Å, and to Cl within 0.35 more. Two anions are bonded within 2.1 Å, or 2.3 with Cl. A metal's count of O leaves out an added O₂. Its bond to O is broken or made if it passes that length by 0.15 Å on both sides. Coordinates are in Å from the middle of the defect's anions, or from the O that has most of a lone hole, as are a form's distances to the chosen site and to other forms. The film's change leaves out any atom that is added or taken out, with its bonds.", "film's_making": "The film is modelled by 8 cubic, periodic and stoichiometric cells of 168 atoms, with no surface and no hydrogen of their own. A learned potential cooled each from a melt, at 10 K/ps from 1,900 to 700 K, in a swollen box that it then released, which left it less dense, with wider voids. r²SCAN relaxed the cells to zero pressure, though a cube keeps a shear stress of about 1 GPa, and aged them: it put a vacancy (neutral, and +2) or a proton at each O, or a hydride beside each metal atom, relaxed, undid that and relaxed again, and kept any form that was over 0.04 eV lower with no O–O or metal–metal bond. A wider search can still find lower ones. A sputtered or ALD film isn't made so, and its structure may differ.", "known_errors": "At 30 sites of ten such defects in three compositions, r²SCAN's search was repeated with up to twice the starts and other random shakes. Of their 55 forms, 51 kept their energy within 0.05 eV. The other four differed by 0.3 to 0.5 eV (20 to 35% of r²SCAN's mean gap), two each way, so a search can miss a lower form. In cells four times as large, relaxed again in r²SCAN at the lower cutoff and with no new search, 55 formation energies moved by 0.13 eV, and 39 levels by 0.12 (root mean squares; both about 9% of that gap). Those of charged added O, of two holes and of two trapped electrons moved by up to 0.5. At the same structures, 16 r²SCAN levels differed in VASP by 0.04 eV, and 47 formation energies by 0.08 (root mean squares; 3 and 6% of that gap).", "lab_check": "No energy or level of this defect in an amorphous film was compared with a measurement, so those and their trends with composition are unchecked. In crystals, the enthalpies of making ZnF₂ and GaF₃ from their metals' oxides and F₂, with O₂ given off, were compared with measured ones, at 298 K and with r²SCAN's harmonic modes. HSE06's were 2.5% off (0.05 eV for each F; a root mean square), within our bar of 0.2 eV, r²SCAN's and DD-PBE0's 3%, and HISS's 6%. HSE06's gap of amorphous InGaZnO₄ is 21% under measured ones, and DD-PBE0's and HISS's are 8 to 9% over.", "cell": {"atoms": "In24 Ga24 Zn24 O96", "side_Å": 13.77, "film's_density_g/cm³": 4.75}, "site": "cell 5, site 150, an O that was chosen at random, apart from its cell's others", "cell's_gap_eV": {"r²SCAN": 1.6, "HSE06": 2.72, "DD-PBE0": 4.27, "HISS": 3.61, "HSE06, relaxed": 2.77}, "calculated_static_permittivity_in_the_correction": 8.0, "charges": [{"charge": "−1", "starting_structures": "54", "it_is": "a fluoride ion", "its_anions": [{"atom": "F", "its_metals_(and_how_many_O_each_has)": "Ga at 2.05 Å (4 O), In at 2.24 Å (5 O), In at 2.31 Å (5 O)", "Bader_charge_e": -0.81}], "from_the_chosen_site_Å": 7.52, "film's_change": {"furthest_move": "O by 0.52 Å", "move_over_0.5_Å": "1 O"}, "atoms_within_3.5_Å_xyz": "F 0.00 0.00 0.00; Ga 1.82 0.45 0.83; In -1.23 1.46 1.18; In -1.44 0.55 -1.72; O 1.79 -1.31 1.29; O 2.30 0.94 -0.94; O -0.79 2.46 -0.72; O -2.66 0.46 -0.02; O 0.85 1.64 2.07; O -1.54 -1.74 -1.55; O -1.17 -0.06 2.58; In 0.05 -2.04 2.21; O 1.69 -1.69 -1.97; O 0.16 0.70 -3.07; Zn 0.04 -2.87 -1.53; Ga 1.95 0.11 -2.67; In -2.97 -1.56 0.22; Zn 2.58 -2.23 -0.24; O -1.59 -2.86 1.19", "its_own_atoms'_wavenumbers_cm⁻¹": [386, 288, 240], "formation_energy_eV": {"r²SCAN": -3.33, "HSE06": -3.27, "DD-PBE0": -4.01, "HISS": -3.85, "HSE06, relaxed": -3.29}, "of_which_the_images'_correction_in_r²SCAN_eV": 0.17, "to_add_for_a_free_energy_eV": {"against": "1 bar of F₂", "100 °C": 0.33, "250 °C": 0.46}}], "note_on_the_runs": "A run of rough relaxations has up to four, with the time of all and the steps of the longest.", "run_times": ["rough r²SCAN relaxations of a search, in our DFT code, 16 runs (168 to 169 atoms): 109 to 2,112 s each on 4 vCPUs (AMD EPYC, Intel Xeon).", "relaxations with a learned potential, and not DFT (169 atoms): 6 s on one shared H100.", "r²SCAN relaxation and single point, in our DFT code, 2 runs (168 to 169 atoms): 319 to 605 s each on 8 vCPUs (AMD EPYC, Intel Xeon).", "single points in HSE06, DD-PBE0, HISS, with the search for lower states, in our DFT code (169 atoms): 54 s on one H100.", "HSE06 relaxation and single point, in our DFT code (169 atoms): 33 s on one H100.", "r²SCAN force constants by finite differences, in our DFT code, 2 runs (168 to 169 atoms): 255 to 304 s each on 8 vCPUs (AMD EPYC).", "the molecule F₂ in each method, with its modes, in our DFT code (2 atoms): 210 s on 8 vCPUs (Intel Xeon).", "rough r²SCAN relaxations of a search, in our DFT code (168 atoms): 52 s on 8 vCPUs (AMD EPYC).", "single points in HSE06, DD-PBE0, HISS, with the search for lower states, in our DFT code (168 atoms): 49 s on one H200.", "HSE06 relaxation and single point, in our DFT code (168 atoms): 31 s on one H200.", "single points in r²SCAN, HSE06, DD-PBE0, HISS, with the search for lower states, in our DFT code (168 atoms): 198 s on one H200.", "single points in HSE06, with the search for lower states, in our DFT code (168 atoms): 40 s on one H200."]}